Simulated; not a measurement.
{"material": "Fm-3m Ag(100) on Pnma SrRuO₃(010)", "family": "joints between two conductors", "design": {"substrate": "SrRuO3", "film": "Ag", "fit": 1}, "method": "One abrupt interface between two stoichiometric slabs in vacuum, at 0 K, with the film strained to the substrate. Indices are on the axes of each space group's standard setting. Each crystal was relaxed beforehand in r²SCAN+rVV10 in VASP. The learned potential PET-MAD ranked its faces and endings, and with D3 chose the arrangement, and but for magnetic metals and some other magnets set the film's thinning and inner displacements and each slab's far face, which DFT holds as they are. r²SCAN+rVV10 in our DFT code (PAW, 480 eV, dipole correction) relaxed up to 6 Å on each side of the interface, and the same atoms of each slab alone, for up to three pairs of endings. The values are those of the pair with the highest work of separation less the cost of its two cuts, which is the potential's less what the bare slabs gain in DFT.", "check_against_measurements": {"summary": "The works were compared with published values for 30 pairs. The 6 pairs of solid elements, whose values rest on estimated surface energies, were 0.27 J/m² off (root mean square), but the 24 of a metal on a carbide, nitride or boride, mostly measured as liquid drops and then raised by 28% (the median by which the solid metals' calculated surface energies exceed their liquids' measured surface tensions), were 1.3 J/m² too high on average, and their differences hardly beat predicting none (1.15 against 1.26 J/m²). The work functions of 41 faces, nearly all of elements, were 0.31 eV off, and 0.11 eV too low on average. Works between other compounds, and the distance, are unchecked. About a fifth of the library was added after this comparison: most of its magnets, ordered alloys and semimetals, every crystal of over 24 atoms, and those with Pr, Nd or a noble gas.", "properties": {"work of separation": {"bar": "missed, with an error in a change of 1.18 J/m², against a bar of 0.45 and 1.44 for predicting no change", "least_change_taken_as_resolved": "1.45 J/m²"}, "contact potential": {"bar": "missed, with an error in a change of 0.41 eV, against a bar of 0.30 and 0.82 for predicting no change", "least_change_taken_as_resolved": "0.45 eV"}}}, "warnings": ["Nothing tests how far the two crystals would react in time, or whether this interface could be grown. Other faces, endings or oxygen contents can give very different values."], "substrate": {"formula": "SrRuO3", "space_group": "Pnma", "lattice_lengths_A": [5.531, 7.848, 5.568], "face": "(010)", "cells_in_the_ending": 1, "outer_planes_before_relaxing": "Ru₂O₂, O₂ at 0.5 Å, Sr₂O₂ at 2.2 Å", "on_the_relaxed_bare_face": "each element's outermost atom lies at a depth of 0.0 Å for O, 0.3 Å for Ru and 2.1 Å for Sr", "bare_work_function_eV": 4.78}, "film": {"formula": "Ag", "space_group": "Fm-3m", "lattice_lengths_A": [4.083, 4.083, 4.083], "face": "(100)", "cells_in_the_ending": 1, "outer_planes_before_relaxing": "Ag, Ag at 2.0 Å", "note": "The lattice lengths are the unstrained crystal's, and the bare levels the strained film's.", "bare_work_function_eV": 4.34}, "fit": "4 cells of Ag(100) on 1 of SrRuO₃(010), with [01-1] along [100], in 30.8 Å² and 54 atoms; the film is strained by −3.6% and −4.2% in the plane and +5.0% along its normal", "values": {"work_of_separation_J_per_m2": 1.72, "shortest_distance_across_A": 2.28, "contact_potential_eV": -0.43}, "standard_errors": {}, "definitions": {"work_of_separation_J_per_m2": "The energy to part the interface into two relaxed slabs, with the film still strained.", "shortest_distance_across_A": "The shortest distance between an atom of the substrate and one of the film.", "contact_potential_eV": "The film's work function less the substrate's, on the bare faces that join."}, "search": ["the learned potential PET-MAD, with D3's dispersion, relaxed 32 placings of 2 pairs of endings, and has a work of separation of 1.79 J/m² for this one", "SrRuO₃ ends, before relaxing and in one cell of its face, in Ru₂O₂, O₂ at 0.5 Å, Sr₂O₂ at 2.2 Å", "in the search, ferromagnetic SrRuO₃ kept its bulk's structure throughout"], "other_endings": ["in the same DFT with SrRuO₃ ending in Sr₂O₂, Ru₂O₂ at 1.8 Å, O₂ at 2.2 Å, which ranks 0.85 J/m² behind: contact potential +2.27 eV and work of separation 0.81 J/m², with a bare work function of 2.08 eV for SrRuO₃ and Ag–O nearest across (its joined cell's furthest atom, of Ag, moved 0.30 Å)"], "bonding": "shortest distance across 2.28 Å (Ag–O, the film's atom first); contacts within 1.17 times their covalent radii and 0.7 Å of both atoms' shortest: Ag–O 6.5 per nm² at 2.28 Å, Ag–Ru 13.0 per nm² at 2.96–2.99 Å", "structure": {"cell_A": [[5.532, 0.0, 0.0], [0.0, 5.568, 0.0], [0.0, 0.0, 36.0]], "symbols": "Sr Sr O O O O Ru Ru O O Sr Sr O O O O Ru Ru O O Sr Sr O O O O Ru Ru O O Ag Ag Ag Ag Ag Ag Ag Ag Ag Ag Ag Ag Ag Ag Ag Ag Ag Ag Ag Ag Ag Ag Ag Ag", "substrate_atoms": 30, "positions_from_the_learned_potential_A": [[5.41, 2.77, 6.58], [2.64, 0.02, 6.58], [2.79, 3.09, 6.58], [0.02, 5.26, 6.58], [3.99, 1.23, 8.31], [1.22, 1.55, 8.31], [0.0, 0.0, 8.54], [2.77, 2.78, 8.54], [1.54, 4.34, 8.76], [4.31, 4.01, 8.76], [0.12, 2.8, 10.5], [2.89, 5.55, 10.5], [2.75, 2.48, 10.5], [5.51, 0.31, 10.5], [4.31, 4.01, 12.24], [1.54, 4.34, 12.24], [2.77, 2.78, 12.46], [0.0, 0.0, 12.46], [1.22, 1.55, 12.69], [3.99, 1.23, 12.69], [5.41, 2.77, 14.43], [2.64, 0.02, 14.43], [2.79, 3.09, 14.43], [0.02, 5.26, 14.43], [3.99, 1.23, 16.16], [1.22, 1.55, 16.16], [0.0, 0.0, 16.39], [2.77, 2.78, 16.39], [1.54, 4.34, 16.61], [4.31, 4.01, 16.61], [2.88, 2.79, 29.42], [1.49, 4.18, 27.3], [2.88, 2.79, 25.15], [1.52, 4.18, 23.01], [2.88, 2.78, 20.86], [1.57, 4.18, 18.82], [0.11, 2.79, 29.42], [4.26, 4.18, 27.3], [0.12, 2.79, 25.15], [4.28, 4.19, 23.01], [0.12, 2.78, 20.87], [4.33, 4.2, 18.81], [2.88, 0.0, 29.42], [1.49, 1.39, 27.3], [2.88, 0.01, 25.15], [1.48, 1.4, 23.01], [2.88, 0.02, 20.88], [1.39, 1.4, 18.68], [0.11, 0.0, 29.42], [4.26, 1.39, 27.3], [0.12, 0.01, 25.15], [4.24, 1.41, 23.01], [0.11, 0.02, 20.85], [4.15, 1.41, 18.68]], "relaxed_positions_A": [[5.41, 2.77, 6.58], [2.64, 0.02, 6.58], [2.79, 3.09, 6.58], [0.02, 5.26, 6.58], [3.99, 1.23, 8.31], [1.22, 1.55, 8.31], [0.0, 0.0, 8.54], [2.77, 2.78, 8.54], [1.54, 4.34, 8.76], [4.31, 4.01, 8.76], [0.12, 2.8, 10.5], [2.89, 5.55, 10.5], [2.75, 2.48, 10.5], [5.51, 0.31, 10.5], [4.32, 4.0, 12.22], [1.55, 4.35, 12.22], [2.77, 2.78, 12.47], [-0.0, 0.0, 12.47], [1.19, 1.58, 12.68], [3.96, 1.21, 12.68], [5.43, 2.77, 14.51], [2.66, 0.01, 14.51], [2.77, 3.06, 14.37], [0.01, 5.29, 14.37], [4.02, 1.28, 16.24], [1.25, 1.51, 16.24], [-0.02, 0.0, 16.49], [2.75, 2.78, 16.49], [1.52, 4.33, 16.54], [4.28, 4.03, 16.54], [2.84, 2.79, 29.45], [1.46, 4.18, 27.33], [2.85, 2.79, 25.18], [1.47, 4.18, 23.03], [2.84, 2.78, 20.87], [1.5, 4.19, 18.82], [0.07, 2.79, 29.45], [4.22, 4.18, 27.33], [0.08, 2.79, 25.18], [4.23, 4.19, 23.03], [0.08, 2.79, 20.91], [4.27, 4.17, 18.82], [2.84, 0.0, 29.45], [1.46, 1.39, 27.33], [2.85, 0.01, 25.18], [1.46, 1.4, 23.03], [2.84, 0.01, 20.91], [1.38, 1.41, 18.73], [0.07, 0.0, 29.45], [4.22, 1.39, 27.33], [0.08, 0.01, 25.18], [4.23, 1.4, 23.03], [0.07, 0.02, 20.87], [4.15, 1.39, 18.73]], "largest_force_eV_per_A": 0.035}, "run_times": ["structure search with the learned potential PET-MAD and D3 (54 atoms): 153 s on 16 vCPUs (AMD EPYC).", "r²SCAN+rVV10 relaxation of a slab in our DFT code, 5 runs (24 to 54 atoms): 26 to 514 s each on 16 vCPUs (AMD EPYC).", "r²SCAN+rVV10 single point of a slab in our DFT code, 5 runs (24 to 54 atoms): 26 to 254 s each on 16 vCPUs (AMD EPYC, Intel Xeon)."]}